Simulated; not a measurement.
{"formula": "LiAcBiH", "space_group": "P3m1", "property": "electric field gradients and quadrupole couplings", "method": {"name": "r²SCAN", "program": "dft", "known_error": "In our tests on 74 crystals, 83 quadrupole couplings of various elements lay typically 10% from the measured ones, and within 25% four times in five, though small ones can be far off."}, "notes": ["The gradients are for atoms at rest. Vzz is the tensor's principal value of largest size. A coupling is the size of eQVzz/h, for the isotope's tabulated quadrupole moment Q (Stone, IAEA, INDC(NDS)-0833, 2021, and for Bi arXiv:2503.19488). The gradients are calculated with harder PAW data than usual, which can change the gradients at elements other than Bi by about a tenth.", "Spin–orbit coupling is left out, which can move the gradients at and beside Bi. In our tests it moved some heavy elements' by next to nothing, and Bi's in Bi₂Se₃ by over half.", "Our tests had no ²H.", "The remaining notes are on the crystal's structure and ground state.", "Without spin–orbit coupling, the gap in r²SCAN of a compound of Pb, Bi or Po can be far wider than the real one, as it is in PbTe and Bi₂Te₃.", "With spin–orbit coupling a gap in r²SCAN is usually too narrow, so it needn't be nearer the real one than the gap without."], "structure": {"cell": {"a": 4.652, "c": 4.719}, "sites": [["Li", "1a", 0, 0, 0], ["Ac", "1b", "1/3", "2/3", 0.4505], ["Bi", "1c", "2/3", "1/3", 0.9377], ["H", "1a", 0, 0, 0.4142]], "relaxed_in": "r²SCAN", "starting_structure": "a calculated one from the Alexandria database"}, "values": {"sites": {"Li": {"Vzz_1e21_V_per_m2": 0.02, "asymmetry": 0.0, "isotope": "7Li", "quadrupole_coupling_size_MHz": 0.02, "highest_NQR_line_MHz": 0.01}, "Ac": {"Vzz_1e21_V_per_m2": 7.1, "asymmetry": 0.0}, "Bi": {"Vzz_1e21_V_per_m2": 3.92, "asymmetry": 0.0, "Vzz_axis": "along c", "isotope": "209Bi", "quadrupole_coupling_size_MHz": 40.0, "highest_NQR_line_MHz": 6.67}, "H": {"Vzz_1e21_V_per_m2": -0.045, "asymmetry": 0.0, "isotope": "2H", "quadrupole_coupling_size_MHz": 0.0031, "highest_NQR_line_MHz": 0.0023}}}, "ground_state": {"method": "r²SCAN", "program": "dft", "energy_above_hull_meV_per_atom": 0, "magnetic_order": "none"}, "notes_on_the_results": {"notes": ["By Löwdin's projections, Bi's p orbital along the axis of Vzz holds 1.29 electrons, and the two across it 1.35 each on average. These counts move charge from anions to cations, so they compare only between sites with like neighbours, and to about 0.03 electron. In our tests an imbalance of under 0.2 electron followed the gradient poorly."]}, "run_times": {"this_property": ["r²SCAN single point with electric field gradients (4 atoms, 486 k-points, 800 eV cutoff): 11 s on 4 vCPUs (AMD EPYC).", "r²SCAN single point (4 atoms, 486 k-points): 7 s on 4 vCPUs (AMD EPYC).", "Together these used 72 vCPU-seconds."]}}